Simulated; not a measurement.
{"formula": "Y3ScNi8", "space_group": "R3m", "property": "Bader charges", "method": {"name": "r²SCAN, with Bader's analysis of the density", "program": "our DFT code", "known_error": "In our tests on over 100 crystals, our DFT code's and VASP's mean charges of an element differed by 0.01 e in the median, and by about 0.3 e at most, in perchlorates, where our DFT code's match a calculation with all the electrons."}, "notes": ["A Bader charge is not an oxidation state: in a salt it's usually smaller, and in an alloy it also counts how the atoms share the space.", "Our own script averages the atoms' charges, and gives any maximum of the density on a bond between two like atoms of a non-metal or metalloid to those atoms.", "Electrons between the atoms, as in an electride, count as an atom's unless the density has a maximum there."], "structure": {"cell": {"a": 4.989, "c": 24.459}, "sites": [["Y", "3a", 0, 0, 0], ["Y", "3a", 0, 0, 0.1262], ["Y", "3a", 0, 0, 0.5048], ["Sc", "3a", 0, 0, 0.6285], ["Ni", "3a", 0, 0, 0.3142], ["Ni", "3a", 0, 0, 0.8145], ["Ni", "9b", 0.1668, 0.8332, 0.8993], ["Ni", "9b", 0.1677, 0.8323, 0.3965]], "relaxed_in": "r²SCAN", "starting_structure": "a calculated one from the Alexandria database"}, "values": {"mean_charges_e": {"Y": 1.49, "Sc": 1.47, "Ni": -0.74}, "mean_basin_volumes_Å3": {"Y": 14.3, "Sc": 11.1, "Ni": 15.2}}, "ground_state": {"method": "r²SCAN", "program": "our DFT code", "energy_above_hull_meV_per_atom": 9, "magnetic_order": "none"}, "run_times": {"this_property": ["Our DFT code, r²SCAN single point with Bader charges (12 atoms, 500 k-points): 63 s on 4 vCPUs (AMD EPYC)."]}}